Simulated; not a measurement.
{"film": "amorphous In–Ga–Zn oxide (In:Ga:Zn = 4:2:3)", "defect": "one added H", "method": "Plane-wave PAW DFT in VASP 6.6.1, with the potentials In_d, Ga_d_GW, Zn, O and H, at 450 eV, in a periodic amorphous cell of about 72 metal atoms, made self-consistent at the one k-point (¼, ¼, ¼). Each run begins with a rough one in PBEsol, which in a charged cell gives a BRMIX warning, as it starts from neutral atoms. Every run is a single point at a structure that r²SCAN relaxed in our DFT code, in a cell that a learned potential had quenched. A defect's structure is a minimum from a search about one site. It needn't be the lowest there, nor its charge the stable one. The cell has one defect for about 100 O, and a uniform background cancels any charge. Its O are matched to the perfect film's by the least movement, which also names any vacant site, and a distance from the defect is from the nearest of that site and its H. r²SCAN and LAK are meta-GGAs, and HSE06 is a screened hybrid. A quadrupole coupling, as NMR sees it, is C_Q = eQV_zz/h, where V_zz is the largest principal value in size of the electric field gradient at the nucleus, with the atoms at rest and no spin. η is that tensor's asymmetry, from 0 to 1, and near 1 the sign of C_Q means little. Q is 2.85783 for ²H, −25.58 for ¹⁷O, 772 for ¹¹⁵In, 107 for ⁷¹Ga and 122 for ⁶⁷Zn, in mb (Pyykkö, Mol. Phys. 116, 1328, 2018), the last good to 8%. The cores are frozen, so their polarisation is left out. The atoms described are any H, any hydroxyl's O, the nearest metal to any H on metal and, where electrons are trapped, the nearby metal or pair of metals whose spheres gain most s electrons in r²SCAN. Beside an H, those must also match the metals that hold the electrons in our DFT code. If that leaves no O or no metal, the most changed one is added, which is that within 4 Å whose 1s level the defect moves most, up or down. In, Ga and Zn count as bonded to O within 2.65, 2.35 and 2.5 Å, and to H within 2.45, 2.2 and 2.25, and H to O within 1.3.", "film's_making": "The film is modelled by 6 cubic, periodic and stoichiometric cells of 168 atoms, with no surface and no hydrogen of their own. A learned potential cooled each from a melt, at 10 K/ps from 1,900 to 700 K, at no pressure. 2 more of this film's cells were dropped for beginning to crystallise. r²SCAN relaxed the cells to zero pressure, though a cube keeps a shear stress of about 1 GPa, and aged them: it put a vacancy (neutral, and +2) or a proton at each O, or a hydride beside each metal atom, relaxed, undid that and relaxed again, and kept any form that was over 0.04 eV lower with no O–O or metal–metal bond. A wider search can still find lower ones. A sputtered or ALD film isn't made so, and its structure may differ.", "known_errors": "Against PySCF's r²SCAN with all electrons in 11 small molecules, the gradients at In, Ga and Zn were on average 10 to 12% too small with the usual potentials, and 2 to 4% with semicore ones, which free the next s and p shells. With either they were about 4% too small at O, and 3% too large at H. In four cells of amorphous InGaZnO₄, semicore potentials raised In's by 10%, Ga's by 9% and Zn's by 4%. No value here is corrected for that. In five defects' cells with the usual potentials, a cutoff of 600 eV or four k-points moved an element's in r²SCAN by under 1% on average. No larger cell was tried, and no second code has repeated a film.", "lab_check": "Against seven measured couplings of Zn, Ga and O in crystalline oxides and hydroxides, r²SCAN's median miss was 20%, which misses our bar of 15%, LAK's 20% and HSE06's 18%. r²SCAN's were 20 to 26% too small at three Ga, 43% at the one Zn, and up to 17% too large at three O. With semicore potentials, which we tried afterwards, its median miss was 18%. We found none at In or H, or in a film.", "series": "Quadrupole couplings: added H atoms in amorphous In–Ga–Zn oxide (In:Ga:Zn = 4:2:3)", "cell": {"name": "cell 3, site 123", "atoms_with_no_defect": "In32 Ga16 Zn24 O96", "side_Å": 13.0, "film's_density_g/cm³": 6.04}, "charge": "+1", "hydrogen_is": "a hydroxyl", "atoms_within_4_Å_of_the_defect_or_described_below,_by_their_numbers_in_this_cell,_xyz_in_Å": "H 168: 0.00 0.00 0.00; O 101: -0.27 0.53 -0.82; O 156: 0.71 -0.93 0.94; Zn 61: -0.83 -0.31 2.29; Zn 63: -1.24 -1.35 -1.68; In 25: 1.47 1.45 -1.47; O 72: -2.20 0.66 1.29; Ga 33: 2.21 -0.12 1.67; Ga 38: 0.22 -2.67 0.76; O 91: 2.36 -0.76 -1.63; O 88: 0.69 0.83 2.79; In 1: -2.02 1.61 -1.54; O 104: -1.30 -2.70 -0.33; O 142: 2.62 1.40 0.60; O 123: -2.88 -0.30 -1.50; O 74: -0.19 -1.25 -3.22; Zn 49: -3.43 -0.50 0.37; O 107: -0.91 -2.51 2.27; O 150: -0.16 2.07 -2.87; Ga 46: 1.64 -1.56 -3.09; O 122: 1.39 3.56 -0.66; O 139: 3.49 -1.44 0.95; Ga 41: 2.14 3.19 1.02; O 82: -2.10 3.36 -0.48", "about_this_form": ["The perfect film here is a lower form of the cell, to which the search for this defect led."], "nuclei": [{"nucleus": "²H of atom 168", "is": "a hydroxyl's H", "neighbours_(and_how_many_O_each_metal_has)": "nearest O at 1.010 and 1.50 Å; its O has In at 2.08 Å (6 O), In at 2.18 Å (5 O), Zn at 2.27 Å (5 O)", "C_Q_MHz": {"r²SCAN": 0.172, "LAK": 0.168, "HSE06": 0.172}, "η": {"r²SCAN": 0.12, "LAK": 0.13, "HSE06": 0.12}}, {"nucleus": "¹⁷O of atom 101", "is": "a hydroxyl's O", "neighbours_(and_how_many_O_each_metal_has)": "In at 2.08 Å (6 O), In at 2.18 Å (5 O), Zn at 2.27 Å (5 O); H at 1.010 Å", "from_the_defect_Å": 1.01, "in_the_perfect_film": "Zn at 2.02 Å (4 O), In at 2.06 Å (6 O), Zn at 2.07 Å (4 O), In at 2.14 Å (5 O)", "moved_from_there_Å": 0.25, "in_the_perfect_film_in_r²SCAN": {"C_Q_MHz": -2.44, "η": 0.28}, "C_Q_MHz": {"r²SCAN": 4.68, "LAK": 4.52, "HSE06": 4.86}, "η": {"r²SCAN": 0.58, "LAK": 0.72, "HSE06": 0.55}}, {"nucleus": "⁷¹Ga of atom 38", "is": "the most changed metal within 4 Å", "neighbours": "O at 1.79, 1.81, 1.87 and 1.88 Å; nearest metal Ga at 2.94 Å", "from_the_defect_Å": 2.78, "in_the_perfect_film": "O at 1.80, 1.80, 1.83 and 1.88 Å; nearest metal Ga at 2.96 Å", "moved_from_there_Å": 0.11, "in_the_perfect_film_in_r²SCAN": {"C_Q_MHz": 16.2, "η": 0.79}, "C_Q_MHz": {"r²SCAN": -21.5, "LAK": -21.5, "HSE06": -22.5}, "η": {"r²SCAN": 0.84, "LAK": 0.84, "HSE06": 0.83}}], "other_atoms_within_4_Å": {"columns": "the atom (and its neighbours), its distance from the defect in Å, C_Q in MHz in the perfect film in r²SCAN, the same here in r²SCAN, LAK and HSE06, and η here in r²SCAN", "rows": ["O 156 (Ga2Zn) 1.50 5.09 3.88 3.69 3.99 0.89", "Zn 61 (5 O, was 4 O) 2.46 32.8 -12.7 -12.9 -13.2 0.38", "Zn 63 (5 O, was 4 O) 2.48 23.1 30.3 30.8 31.0 0.69", "In 25 (6 O) 2.53 -377 -369 -367 -389 0.27", "O 72 (GaZn2) 2.64 4.60 4.06 3.86 4.13 0.52", "Ga 33 (5 O) 2.77 -11.8 -13.7 -13.9 -14.2 0.27", "O 91 (InGa2) 2.97 5.69 5.63 5.23 5.87 0.42", "O 88 (InGaZn2) 2.99 -2.50 0.24 -0.24 0.20 0.52", "In 1 (5 O) 3.01 367 354 347 376 0.89", "O 104 (InGaZn) 3.01 3.37 3.12 2.91 3.27 0.59", "O 142 (InGa2Zn) 3.03 -2.73 2.75 2.53 2.87 0.71", "O 123 (InZn3) 3.26 -3.37 -3.40 -3.26 -3.54 0.62", "O 74 (In2GaZn) 3.45 -2.31 -2.34 -2.28 -2.38 0.90", "Zn 49 (4 O) 3.49 20.7 23.1 23.5 23.5 0.23", "O 107 (InGa2Zn, was InGa2) 3.50 4.96 3.33 3.18 3.45 0.35", "O 150 (In3Ga) 3.54 -2.15 -2.38 -2.39 -2.37 0.66", "Ga 46 (4 O) 3.83 18.1 19.2 19.1 20.0 0.34", "O 122 (InGaZn2) 3.87 1.74 1.49 1.45 1.55 0.28", "O 139 (InGa2) 3.89 4.84 4.53 4.17 4.77 0.32", "Ga 41 (4 O) 3.98 18.2 16.3 16.3 17.0 0.44", "O 82 (InGaZn) 3.99 4.64 4.62 4.19 4.90 0.42"]}, "run_times": ["r²SCAN ground state, with core levels and field gradients, in VASP, 2 runs (168 to 169 atoms): 568 to 749 s each on 16 vCPUs (Intel Xeon).", "LAK ground state, with core levels and field gradients, in VASP (169 atoms): 916 s on 16 vCPUs (AMD EPYC).", "HSE06 ground state, with core levels and field gradients, in VASP (169 atoms): 2,880 s on 16 vCPUs (Intel Xeon)."]}